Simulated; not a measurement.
{"formula": "Pr2SiO4(CN2)", "space_group": "P-1", "property": "surface energy and band edges", "of": {"face": "(0 1 0)", "termination": "N, with O at 0.43 Å beneath it as cut"}, "method": {"name": "r²SCAN on a slab, with HSE06 for the band edges that are marked so", "program": "our DFT code", "known_error": "In our tests on ten faces, ionisation energies were on average 0.4 eV off in HSE06 and 0.8 in r²SCAN, and up to 1.1 and 1.7 too low (MgO), and seven faces' affinities 0.3 and 0.4 eV off on average, and up to 0.9 and 1.2; the surface energy is untested."}, "notes": ["The band edges are the crystal's own, and leave out the face's states in the gap.", "The cut breaks 4.8 Pr–N (2.54 Å) and 4.8 Pr–O (2.44 Å) bonds per nm², for the two new faces together.", "The band edges leave out the 4f levels of Pr, which may really lie in the gap and set the ionisation energy or the affinity.", "The slab is bare and stoichiometric. A learned potential (PET-OMat) chose its cut and starting positions, from which r²SCAN relaxed it, with its middle held. A reconstruction may have been missed.", "The remaining notes are on the crystal's structure and ground state.", "Pr is calculated as trivalent, with its 4f electrons held in the core, so their moment and levels are left out. Its PAW file is pslibrary's, regenerated with an added f projector that was set by agreement with VASP.", "Pr's filled 4f level can really lie above the anions' bands, and narrow the gap greatly.", "The gap in r²SCAN is usually too narrow, unless a real 4f level lies inside it."], "structure": {"cell": {"a": 6.485, "b": 6.746, "c": 6.784, "alpha": 86.23, "beta": 72.9, "gamma": 74.18}, "sites": [["Pr", "2i", 0.0455, 0.1786, 0.2149], ["Pr", "2i", 0.4362, 0.2637, 0.6696], ["Si", "2i", 0.457, 0.7988, 0.8126], ["C", "2i", 0.0637, 0.6786, 0.3052], ["O", "2i", 0.2252, 0.9836, 0.8852], ["O", "2i", 0.3632, 0.1111, 0.372], ["O", "2i", 0.3866, 0.6333, 0.697], ["O", "2i", 0.4116, 0.2728, 0.0182], ["N", "2i", 0.0217, 0.4334, 0.76], ["N", "2i", 0.1407, 0.7979, 0.3735]], "relaxed_in": "r²SCAN", "starting_structure": "a calculated one from the Materials Project", "slab": {"atoms": 60, "thickness_A": 19.5, "surface_cell": {"a": 6.49, "b": 6.78, "gamma": 107.1}}}, "values": {"surface_energy_J_per_m2": 0.58, "ionisation_energy_eV": 6.0, "electron_affinity_eV": 1.74, "ionisation_energy_hse06_eV": 6.52, "electron_affinity_hse06_eV": 1.42, "gap_at_face_eV": 4.1, "filled_surface_states_above_valence_top_eV": 0.16, "tensile_surface_stress_averaged_over_directions_N_per_m": 2.0, "outer_atoms_move_out_from_slab_middle_A": {"N": -0.35}}, "ground_state": {"method": "r²SCAN", "program": "our DFT code", "energy_above_hull_meV_per_atom": 0, "magnetic_order_without_4f_moments": "none"}, "run_times": {"this_property": ["The learned potential PET-OMat, first guess at the structure, which DFT may not use (20 atoms): 12 s on 4 vCPUs (AMD EPYC).", "The learned potential PET-OMat, screening and relaxations of candidate slabs, 3 runs (at most 128 atoms): from 2.5 min (1 face) to 14 min (12 faces) on 16 vCPUs (AMD EPYC), summing to 20 min.", "Our DFT code, r²SCAN relaxation in a fixed cell, 6 runs (9 k-points, cell with vacuum): from 20 s (40 atoms, 7 steps) to 40 s (60 atoms, 7 steps) on 16 vCPUs (AMD EPYC), summing to 3.0 min.", "Our DFT code, r²SCAN single point, 6 runs (cell with vacuum): from 14 s to 22 s (both of those: 60 atoms, 12 k-points) on 16 vCPUs, summing to 1.8 min.", "Our DFT code, r²SCAN single point, 6 runs: from 16 s (20 atoms, 45 k-points) to 27 s (40 atoms, 4 k-points, cell with vacuum) on 4 vCPUs (AMD EPYC), summing to 2.1 min.", "Our DFT code, r²SCAN single point with band energies, 3 runs (60 atoms, bands at 20 k-points, cell with vacuum): from 40 s (12 k-points) to 46 s (9 k-points) on 16 vCPUs (AMD EPYC), summing to 2.1 min.", "Our DFT code, r²SCAN single point with band energies, 2 runs (20 atoms, bands at 1 k-point): 9 s (3×3×3 k-mesh) and 12 s (36 k-points) on 4 vCPUs (AMD EPYC).", "Our DFT code, HSE06 single point with band energies (20 atoms, 3×3×3 k-mesh, bands at 3 k-points): 2.0 min on 16 vCPUs (AMD EPYC).", "Our DFT code, HSE06 single point, 3 runs (40 atoms, 4 k-points, cell with vacuum): 5.5 to 9.0 min each on 16 vCPUs (AMD EPYC), summing to 20 min.", "Together these used 13 vCPU-hours.", "These runs were for 3 cuts of its faces together."]}}